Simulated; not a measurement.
{"formula": "InAsSe3", "space_group": "Cmc2_1", "property": "point defect", "of": {"defect": "N on Se's site", "site": ["Se", "4a", 0, 0.4164, 0.3236]}, "method": {"name": "HSE06 supercell at one k-point, with the atoms held where r²SCAN+rVV10 left them after a search in PBEsol, and corrected for its size", "program": "VASP 6.6.1, with our DFT code for the band gap and the permittivities, and pydefect 0.10.1 for the correction"}, "notes": ["Only the nearest neighbours are listed, so longer bonds may be left out.", "A shallow level's depth isn't the hybrid's own, since the model takes its mass and permittivity from the study in r²SCAN."], "caution": "Some of these results are doubtful; see the notes after them.", "structure": {"cell": {"a": 3.855, "b": 19.414, "c": 6.598}, "sites": [["In", "4a", 0, 0.162, 0], ["As", "4a", 0, 0.3522, 0.0001], ["Se", "4a", 0, 0.0791, 0.3424], ["Se", "4a", 0, 0.2502, 0.6535], ["Se", "4a", 0, 0.4164, 0.3236]], "relaxed_in": "r²SCAN+rVV10", "starting_structure": "a calculated one from the Alexandria database"}, "values": {"host_band_gap_eV": 1.22, "stable_charges": [0, -1], "transition_levels": [{"charges": "0/-1", "above_valence_band_eV": 0.01, "below_conduction_band_eV": 1.21, "kind": "shallow acceptor"}]}, "ground_state": {"method": "r²SCAN+rVV10", "program": "our DFT code", "energy_above_hull_meV_per_atom": 4, "magnetic_order": "none"}, "notes_on_the_results": {"notes": ["Charges from +1 to −1 were calculated, in a supercell of 50 atoms whose images lie 10.1 Å apart. There, at one mean-value k-point, away from Γ, VASP relaxed eleven defect structures with PBEsol, and then, with r²SCAN+rVV10, the best at each charge that the defect held. A relaxation stops, often at its first step in the second functional, once it is predicted to gain under 4 meV more in the first or 8 meV in the second, and that gain is counted. One that runs out of steps may have up to 50 meV left. The size correction (after Kumagai and Oba) uses a static permittivity of 11 to 65 by axis. Of three sites it is on the one that is lowest at a charge of −1, by 0.03 and 0.68 eV in PBEsol. Its other charges were started only there, and on another site its levels may differ.", "VASP then ran HSE06 on two of the defect's structures and on the perfect cell, with the atoms held. Those are the states that were stable in r²SCAN or might become so, and the hybrid hasn't tested any other charge. The valence-band top is the perfect cell's highest level, moved by r²SCAN's step from its k-point to the true top, and the gap of 1.2 eV is HSE06's by our DFT code.", "As the Fermi level rises through the gap, the defect's charge goes from 0 to −1. (0/−1) is shallow: no deeper state of its hole was found, and a hydrogen-like model with a calculated band mass of 0.56 free-electron masses binds it by roughly 0.01 eV. No positive state was found to be stable in the gap.", "Counting from the valence-band top, the study from r²SCAN+rVV10's energies, in the same gap, has (0/−1) shallow, about 0.01 eV from the valence-band top by a hydrogen-like model.", "At a charge of −1, it has 1 As at 1.78 Å and 2 In at 2.21 Å, where Se had 1 As at 2.47 Å and 2 In at 2.72 Å, and lies 0.7 Å off the site.", "In HSE06 some of the charge is in a band at a charge of 0, so that state is left out.", "These further numbers aren't settled. A state at a charge of 0 isn't counted, since some of the charge is in a band. If it is counted, then by HSE06's own states, at 0 and −1, (0/−1) lies 0.09 eV above the valence-band top. The energy of so spread a hole depends on the cell. At its one k-point, the perfect crystal's highest filled level lies 0.15 eV below the valence-band top, and the hole gains up to 0.11 eV by exchange with itself.", "The remaining notes are on the crystal's structure and ground state.", "The crystal's relaxation moved far from the starting structure.", "At its size, the gap in r²SCAN+rVV10 is typically 20 to 40% too narrow, by our tests, and can be under half the real one."], "on_the_method": {"known_error": "Only two deep acceptors' levels were checked, which were 0.06 and 0.13 eV deeper than measured."}}, "run_times": {"this_property": ["Our DFT code, r²SCAN single point, 2 runs (10 atoms): 11 s (36 k-points) and 25 s (144 k-points) on 4 vCPUs (AMD EPYC).", "Our DFT code, r²SCAN single point with band energies, 3 runs (10 atoms, 36 k-points): from 12 s (bands at 35 k-points) to 18 s (bands at 66 k-points) on 4 vCPUs (AMD EPYC), summing to 42 s.", "Our DFT code, HSE06 single point with band energies (10 atoms, 80 k-points, bands at 6 k-points): 5.1 min on 16 vCPUs (Intel Xeon).", "Our DFT code, r²SCAN single point with band energies (10 atoms, 135 k-points, bands at 4 k-points): 14 s on 4 vCPUs (Intel Xeon).", "Our DFT code, r²SCAN DFPT Γ-point phonons, permittivity and Born charges with their ground state (10 atoms, 135 k-points, 600-point k-mesh for the density and further k-points of its own for the field's response): 2.2 min on 16 vCPUs (Intel Xeon).", "pydefect, finite-size charge corrections, 11 runs: 2 to 3 s each on 4 vCPUs, summing to 26 s.", "Its runs, timed or not, include those on the perfect crystal, and the semilocal search for the defect's structures."]}}